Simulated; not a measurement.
{"reaction": "GaMe2(vinyl) → GaMe2 + vinyl", "what": "Loss of vinyl from dimethyl(vinyl)gallium as a radical, in the gas", "ligands": {"Me": "methyl", "vinyl": "vinyl"}, "about": "Each species is calculated as one uncharged molecule in vacuum, in its lowest form found, whatever its form in a real solid, liquid or vapour. Molecules are chosen to fill series, and some have never been made.", "series": ["Loss of vinyl from MMe2(vinyl) as a radical, in the gas", "Loss of X from GaMe2X as a radical, in the gas", "Loss of vinyl from Ga(vinyl)Z2 as a radical, in the gas"], "method": {"program": "The DFT code, in Gaussian basis sets, with all electrons and scalar relativity (X2C).", "structures": "Shapes, conformers and spins were searched with the learned potential OrbMol-v2. The lowest few of each spin were then relaxed in PBE0-D3(BJ), which also gave the harmonic vibrations. That used x2c-TZVPPall on C and H, and the energies' basis on other atoms.", "energies": "Single points on those structures, each with a search for lower electronic states, in x2c-TZVPPall (quadruple zeta from K on) with added diffuse functions, and with no counterpoise correction. Open shells are unrestricted, and so is a singlet where that lowers it. Each species has the spin that is lowest in ωB97M-V, which is the main method. ωB97M(2) is a double hybrid.", "CCSD(T)": "On restricted Hartree–Fock orbitals, in x2c-TZVPPall, plus MP2's change on going to x2c-QZVPPall with added diffuse functions. Hf to Hg instead have cc-pwCVTZ-PP and cc-pwCVQZ-PP, with core potentials. The valence is correlated, with any shells just under it, and the rest is frozen. It isn't extrapolated to a complete basis.", "thermal_terms": "An ideal gas at 1 bar, of rigid rotors with PBE0-D3(BJ)'s unscaled harmonic vibrations. The entropy of modes under about 100 cm⁻¹ is damped by Grimme's formula. Only one conformer counts, so entropies and free energies of floppy molecules are rough. All the methods share these terms, and the spin–orbit shift.", "charges_and_bond_orders": "Intrinsic charges and spin populations come from the DFT code's own form of intrinsic atomic orbitals, and bond orders are Wiberg–Mayer indices in similar orbitals.", "spin_orbit_coupling": "Only degenerate radicals' first-order lowering is counted, from their PBE0 orbitals, or for a free atom from the DFT code's built-in PBE atom."}, "check_against_measurements": "This reaction counts as unchecked, as the check had too few cases like it. On 36 measured main-group bond enthalpies (nearly all to H, halogens or alkyls, and none of them to Ga or In), ωB97M-V is off by a mean of 10 kJ/mol (3.1%), and passes the marks that were set beforehand.", "check_of_the_search": "Of 139 random reactions that were searched again, with 2.5 times the effort and other random starts, 0 of 263 species and 2 of 32 saddles came out over 4 kJ/mol lower. The largest fall in a barrier was 41 kJ/mol (13%). The reaction enthalpies moved by a mean of 0.1 kJ/mol (0.04%). That leaves out 1 whose repeat hadn't ended.", "products_less_reactants": {"enthalpy_at_298_K_kJ_per_mol": {"ωB97M-V": 353.7, "PBE0-D3(BJ)": 341.9, "r²SCAN-D4": 327.4, "ωB97M(2)": 360.3, "CCSD(T)": 358.6}, "agreement": "The 5 values agree on its sign. They span 33 kJ/mol, or 9% of ωB97M-V's.", "its_parts_kJ_per_mol": {"ωB97M-V electronic energy": 368.1, "spin–orbit shift": 0.0, "PBE0-D3(BJ) zero-point energy": -17.1, "heating to 298 K": 2.7}, "PBE0-D3(BJ)_entropy_at_298_K_J_per_mol_K": 167, "ωB97M-V_Gibbs_energy_at_1_bar_kJ_per_mol": {"298 K": 304, "500 K": 269, "700 K": 234}, "D3(BJ)_dispersion's_part_of_PBE0's_value_kJ_per_mol": 7.0}, "the_broken_bond_in_PBE0-D3(BJ)": {"ligand": "vinyl", "distances_Å": {"Ga–C": 1.95}, "bond_order": 0.87, "relaxed_force_constant_N_per_m": 241, "ligand's_intrinsic_charge_e": -0.29, "ligand's_Bader_charge_e": -0.46, "electronic_energy_to_part_the_unrelaxed_fragments_kJ_per_mol": 378, "their_relaxation_afterwards_kJ_per_mol": {"the rest": -1, "the ligand": -21}}, "ceilings_on_the_rate": {"method": "A rough ceiling, as no path was searched: the equilibrium constant, times the rate at which the two products would rejoin if every collision of hard spheres 5 Å across did so, and at most kT/h. A barrier to rejoining, a change of spin or the need to line up makes the real rate lower, perhaps by powers of ten. It's the forward rate alone, in the high-pressure limit, so a small molecule at a reactor's pressure can be far slower, and a surface far faster. The rates aren't checked against measurements, and an error of 10 kJ/mol changes one 8-fold at 300 °C. The methods share their entropies, whose error can be tenfold too, and isn't in the spread.", "200 °C": {"log10_of_the_rate_per_s": {"ωB97M-V": -20.3, "PBE0-D3(BJ)": -19.0, "r²SCAN-D4": -17.4, "ωB97M(2)": -21.0, "CCSD(T)": -20.8}, "spread_across_methods_in_powers_of_ten": 3.6, "in_ωB97M-V": {"set_by": "the products' parting", "ΔH_kJ_per_mol": 353, "log10_of_the_prefactor_of_exp(−ΔH/RT)_per_s": 18.7}}, "300 °C": {"log10_of_the_rate_per_s": {"ωB97M-V": -13.5, "PBE0-D3(BJ)": -12.4, "r²SCAN-D4": -11.1, "ωB97M(2)": -14.1, "CCSD(T)": -13.9}, "spread_across_methods_in_powers_of_ten": 3.0, "in_ωB97M-V": {"set_by": "the products' parting", "ΔH_kJ_per_mol": 352, "log10_of_the_prefactor_of_exp(−ΔH/RT)_per_s": 18.6}}, "400 °C": {"log10_of_the_rate_per_s": {"ωB97M-V": -8.7, "PBE0-D3(BJ)": -7.8, "r²SCAN-D4": -6.6, "ωB97M(2)": -9.2, "CCSD(T)": -9.1}, "spread_across_methods_in_powers_of_ten": 2.6, "in_ωB97M-V": {"set_by": "the products' parting", "ΔH_kJ_per_mol": 352, "log10_of_the_prefactor_of_exp(−ΔH/RT)_per_s": 18.6}}}, "species": [{"species": "GaMe2(vinyl)", "name": "dimethyl(vinyl)gallium", "formula": "C4H9Ga", "spin": "singlet", "starts_relaxed": {"by the learned potential": 32, "by DFT, until clearly higher": 1}, "in_PBE0-D3(BJ)": {"bonds_to_the_centre": [{"ligand": "Me", "count": 2, "distances_Å": {"Ga–C": 1.961}, "bond_order": 0.88, "relaxed_force_constant_N_per_m": 229, "ligand's_intrinsic_charge_e": -0.31}, {"ligand": "vinyl", "count": 1, "distances_Å": {"Ga–C": 1.95}, "bond_order": 0.87, "relaxed_force_constant_N_per_m": 241, "ligand's_intrinsic_charge_e": -0.29}], "angles_degrees": {"C–Ga–C": [119, 120, 121]}, "centre's_charge_e": {"intrinsic": 0.91, "Bader": 1.33}, "dipole_moment_D": 0.03, "highest_filled_level_eV": -7.5, "orbital_gap_eV": 6.37, "zero_point_energy_kJ_per_mol": 296.4, "entropy_at_298_K_J_per_mol_K": 389, "strongest_harmonic_infrared_bands_[cm⁻¹,km/mol]": [[582, 102], [708, 42], [778, 63], [1008, 43], [1226, 31]], "atoms_Å": "Ga 0.000 0.000 0.000; C 1.863 -0.563 -0.241; H 2.579 0.242 -0.079; H 2.009 -0.957 -1.250; H 2.097 -1.374 0.453; C -1.468 -1.254 -0.341; H -1.336 -2.166 0.246; H -2.443 -0.828 -0.106; H -1.468 -1.553 -1.393; C 0.619 2.691 0.836; C -0.363 1.824 0.586; H 0.435 3.711 1.167; H 1.665 2.418 0.720; H -1.384 2.175 0.725"}}, {"species": "GaMe2", "name": "dimethylgallium", "formula": "C2H6Ga", "spin": "doublet", "⟨S²⟩_in_ωB97M-V": 0.752, "starts_relaxed": {"by the learned potential": 16, "by DFT, until clearly higher": 1}, "in_PBE0-D3(BJ)": {"bonds_to_the_centre": [{"ligand": "Me", "count": 2, "distances_Å": {"Ga–C": 1.987}, "bond_order": 0.91, "relaxed_force_constant_N_per_m": 194, "ligand's_intrinsic_charge_e": -0.29}], "angles_degrees": {"C–Ga–C": [119]}, "centre's_charge_e": {"intrinsic": 0.59, "Bader": 0.81}, "centre's_intrinsic_spin_population": 0.76, "dipole_moment_D": 0.6, "highest_filled_level_eV": -4.92, "orbital_gap_eV": 3.0, "zero_point_energy_kJ_per_mol": 183.1, "entropy_at_298_K_J_per_mol_K": 323, "strongest_harmonic_infrared_bands_[cm⁻¹,km/mol]": [[501, 15], [542, 47], [774, 46], [3034, 21], [3117, 23]], "atoms_Å": "Ga 0.000 0.000 0.000; C -1.288 1.513 0.033; H -2.284 1.221 0.361; H -0.901 2.288 0.702; H -1.352 1.936 -0.973; C 1.880 0.365 -0.533; H 2.501 -0.528 -0.547; H 2.306 1.087 0.170; H 1.880 0.819 -1.527"}}, {"species": "vinyl", "name": "vinyl radical", "formula": "C2H3", "smiles": "[CH]=C", "spin": "doublet", "⟨S²⟩_in_ωB97M-V": 0.762}], "run_times": ["search over shapes, conformers and spins, with the learned potential OrbMol-v2, 3 runs (5 to 14 atoms): 14 to 74 s each on 4 vCPUs (AMD EPYC).", "PBE0-D3(BJ) relaxations and vibrations, in the DFT code, 3 runs (5 to 14 atoms): 19 to 167 s each on 4 vCPUs (AMD EPYC).", "single points in four functionals, with PBE0's charges and bond orders, in the DFT code, 3 runs (5 to 14 atoms): 16 to 148 s each on 4 vCPUs (AMD EPYC).", "CCSD(T) in a triple-zeta basis, and MP2 in a quadruple-zeta one, in the DFT code (14 atoms): 60 s on 16 vCPUs (AMD EPYC).", "CCSD(T) in a triple-zeta basis, and MP2 in a quadruple-zeta one, in the DFT code (9 atoms): 42 s on 8 vCPUs (AMD EPYC).", "CCSD(T) in a triple-zeta basis, and MP2 in a quadruple-zeta one, in the DFT code (5 atoms): 8 s on 4 vCPUs (AMD EPYC).", "PBE0-D3(BJ) single points of the two unrelaxed fragments, in the DFT code (9 atoms): 10 s on 4 vCPUs (AMD EPYC)."]}